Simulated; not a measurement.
{"formula": "YCrO4", "space_group": "I4_1/a", "property": "magnetic ordering temperature, exchange couplings and magnons", "method": {"name": "r²SCAN+U (U = 1 eV on Cr) fit to collinear orders' energies, with a classical Monte Carlo", "program": "The DFT code and UppASD 6.0.2", "known_error": "On oxides and fluorides with a U it was mostly too low, and came within a quarter of the measured ordering temperature for 7 of 9 in our first test but only 1 of 11 in a second, where it gave 0.1 to 2 times the measured one, and it was far too high for a ferromagnetic iodide."}, "notes": ["These values belong to the calculated collinear order, which may well not be the real one, and another order would have others.", "The couplings are from the energies of collinear orders, with the relaxed crystal held. 12 runs were made, in cells of up to 24 atoms. The k-meshes have 60 to 128 points.", "The magnons are from linear spin-wave theory without anisotropy.", "The Curie–Weiss temperature is much rougher than an ordering temperature, and can have the wrong sign where couplings compete.", "A coupling's neighbours are the number of such pairs that an atom of its first site has, on average.", "With the same couplings, quantum spins S would have mean-field and Curie–Weiss temperatures (S + 1)/S times as large as these classical ones.", "With a U the couplings and magnons may still be too strong. Classical spins order too low, which can hide that in the temperature.", "The remaining notes are on the crystal's structure and ground state.", "A real form can lie above another if it is made at high pressure or temperature. DFT can also misrank two forms, as r²SCAN puts rutile above anatase, and hcp Co above bcc.", "r²SCAN+U can choose the wrong magnetic order, or give one to a crystal that really has none."], "caution": "The crystal's structure or ground state is in some doubt; see the notes after the results.", "structure": {"origin_choice": 2, "cell": {"a": 5.002, "c": 11.254}, "sites": [["Y", "4a", 0, 0.25, 0.125], ["Cr", "4b", 0, 0.25, 0.625], ["O", "16f", 0.1428, 0.0069, 0.2976]], "relaxed_in": "r²SCAN+U (U = 1 eV on Cr)", "starting_structure": "a calculated one from the Materials Project"}, "values": {"neel_temperature_K": 6.3, "mean_field_temperature_K": 8.8, "curie_weiss_temperature_K": 6.3, "model_keeps_the_order": true, "magnon_bandwidth_meV": 9.6, "fastest_magnon_speed_km_per_s": 0.7, "mean_spins_with_what_they_induce_μB": {"Cr": 1.0}, "chief_couplings": [{"pair": "Cr–Cr", "distance_Å": 3.76, "neighbours": 4, "spins": "opposed", "J_meV": -0.12}, {"pair": "Cr–Cr", "distance_Å": 5.0, "neighbours": 4, "spins": "parallel", "J_meV": 0.51}, {"pair": "Cr–Cr", "distance_Å": 6.26, "neighbours": 4, "spins": "opposed", "J_meV": 0.04}, {"pair": "Cr–Cr", "distance_Å": 6.65, "neighbours": 8, "spins": "parallel", "J_meV": 0.05}, {"pair": "Cr–Cr", "distance_Å": 7.07, "neighbours": 4, "spins": "parallel", "J_meV": -0.13}]}, "measured": ["The measured magnetic order is antiferromagnetic, at low temperature (quoted by Climent Pascual et al., Physical Review B, 2010).", "The measured Néel temperature is 18.5 K (quoted by Climent Pascual et al., Physical Review B, 2010).", "A real order can be non-collinear, or repeat over a longer distance than any of the few arrangements that are calculated."], "ground_state": {"method": "r²SCAN+U", "program": "dft", "energy_above_hull_meV_per_atom": 10, "magnetic_order": "antiferromagnetic", "kind_of_order_is_decided_in_this_method": false}, "notes_on_the_results": {"notes": ["They are fitted to E = −Σ J e·e over pairs of unit vectors, so a positive J favours parallel spins. There are 5 couplings, out to 7.1 Å, which take in those of longer bonds. The fit has no separate term for one bond within that reach. The fit misses the energies by 0.02 meV per spin, where those energies span 2.4 meV per spin.", "All of one atom's couplings add up to: Cr +2.28 meV. In such a sum each counts as positive where it favours this order. In the model, parallel spins lie 0.32 meV per spin above this order, with the structure held.", "In the model this order is stable against every small turn, so no spiral, canting or other order lies lower.", "The remaining notes are on the crystal's structure and ground state.", "The crystal lies 10 meV per atom above another structure of this formula, a measured one (COD 1008143) in space group I4_1/amd.", "The magnetic order is undecided, since the lowest states are too close to rank with confidence.", "The gap depends on the order: in r²SCAN+U and on the same k-points, another state, with a net moment of 1.0 μB per formula unit, has a gap that is 0.28 eV narrower.", "In our tests on oxides of tetravalent or pentavalent Cr, so narrow a gap in r²SCAN with a U was typically a quarter of HSE06's. So it may be several times too narrow, though the only one that we could set against measurement was too wide."]}, "run_times": {"this_property": ["r²SCAN+U single point, 4 runs (spin-polarised): from 14 s (12 atoms, 128 k-points) to 39 s (24 atoms, 64 k-points) on 4 vCPUs (AMD EPYC), summing to 99 s.", "r²SCAN+U single point, 8 runs (24 atoms, spin-polarised): from 13 s (60 k-points) to 38 s (80 k-points) on 16 vCPUs, summing to 2.7 min.", "UppASD, classical Heisenberg Monte Carlo temperature scan with the model's ground state and spin waves (2 spins and 24 couplings per cell, supercells of some thousands of spins): 34 s on 16 vCPUs (AMD EPYC).", "Together these used 59 vCPU-minutes."]}}